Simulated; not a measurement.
{"series": "Crystals in F-43m with 1 Cu, 1 Mg and 1 X in the primitive cell: Hall coefficients", "what_changes": "the element X, and at times its site or the structure's type", "about": "These values are gathered from the members' own records, and the series may have further members that aren't given here. A pair of members is compared in the methods that have both. The methods disagree on it if two put it in opposite orders, each by more than any stated margin, and it's otherwise too close to tell if one is within that margin. Signs are counted likewise. A percentage is null where the mean size is within the margin. Agreement between methods doesn't show that they're right.", "quantities": [{"quantity": "the mean weak-field Hall coefficient at 295 K, for equal mean free paths, in 1e-10 m³/C", "methods_and_checks": ["Plane-wave PAW DFT, on perfect crystals at zero pressure, some of which may really be disordered, or stable only at another pressure or temperature. The main method is r²SCAN. Every method takes the main one's 0 K lattice. The transport is semiclassical, and the scattering isn't calculated: all states are assumed to have equal paths. The mean is a third of the Hall tensor's trace, and is negative for electrons. Our Hall coefficients missed their lab check, which was fixed beforehand for equal paths. In 15 nonmagnetic compounds at room temperature, two of them silicides and none an aluminide, the main method's differed from the measured ones by a median 59%, with one sign wrong, and 5 of 14 elements' signs were wrong too. For equal times the compounds' differed by 57%, with no sign wrong. With the phonons' own scattering they differed by 39%, with no sign wrong, in the 14 that gave a value. Most of the measurements are of films or were read off figures, and three doubtful ones were left out. Other studies of three of our worst misses, which we looked for only afterwards, differ from those used by up to tenfold and lie nearer to ours, so these figures may overstate our errors up to twofold."], "members": [{"member": "MgCuSn (F-43m)", "r²SCAN": 1.93, "PBEsol": 1.88, "LAK": 1.96, "HSE06": 1.91, "r²SCAN with spin–orbit coupling": 2.01}, {"member": "MgCuSb (F-43m)", "note": "In r²SCAN its bands' parts of the mean Hall coefficient for equal paths nearly cancel, so unequal scattering could change even its sign.", "r²SCAN": 4.31, "PBEsol": 1.96, "LAK": 3.07, "HSE06": 5.36, "r²SCAN with spin–orbit coupling": -5.65}, {"member": "MgCuBi (F-43m)", "note": "In r²SCAN its bands' parts of the mean Hall coefficient for equal paths nearly cancel, so unequal scattering could change even its sign.", "r²SCAN": 1.53, "PBEsol": 1.07, "LAK": 1.22, "HSE06": 1.5, "r²SCAN with spin–orbit coupling": -6.88}], "agreement": {"margin": 0.05, "all methods": {"on_each_member's_sign": {"agree": 1, "disagree": 2}, "on_each_pair's_order": {"agree": 2, "disagree": 1}}, "PBEsol against r²SCAN": {"on_each_member's_sign": {"agree": 3, "disagree": 0}, "on_each_pair's_order": {"agree": 3, "disagree": 0}, "mean_difference": -0.953, "mean_absolute_difference_as_percent_of_the_mean_size": 36.8, "mean_absolute_difference_in_changes_between_members_as_percent_of_their_mean_size": 82.7}, "LAK against r²SCAN": {"on_each_member's_sign": {"agree": 3, "disagree": 0}, "on_each_pair's_order": {"agree": 3, "disagree": 0}, "mean_difference": -0.507, "mean_absolute_difference_as_percent_of_the_mean_size": 20.3, "mean_absolute_difference_in_changes_between_members_as_percent_of_their_mean_size": 45.7}, "HSE06 against r²SCAN": {"on_each_member's_sign": {"agree": 3, "disagree": 0}, "on_each_pair's_order": {"agree": 3, "disagree": 0}, "mean_difference": 0.333, "mean_absolute_difference_as_percent_of_the_mean_size": 14.2, "mean_absolute_difference_in_changes_between_members_as_percent_of_their_mean_size": 38.8}, "r²SCAN with spin–orbit coupling against r²SCAN": {"on_each_member's_sign": {"agree": 1, "disagree": 2}, "on_each_pair's_order": {"agree": 2, "disagree": 1}, "mean_difference": -6.1, "mean_absolute_difference_as_percent_of_the_mean_size": 237.5, "mean_absolute_difference_in_changes_between_members_as_percent_of_their_mean_size": 361.2}}}, {"quantity": "the mean weak-field Hall coefficient at 295 K, for equal relaxation times, in 1e-10 m³/C", "methods_and_checks": ["Plane-wave PAW DFT, on perfect crystals at zero pressure, some of which may really be disordered, or stable only at another pressure or temperature. The main method is r²SCAN. Every method takes the main one's 0 K lattice. The transport is semiclassical, and the scattering isn't calculated: all states are assumed to have equal times. The mean is a third of the Hall tensor's trace, and is negative for electrons. Our Hall coefficients missed their lab check, which was fixed beforehand for equal paths. In 15 nonmagnetic compounds at room temperature, two of them silicides and none an aluminide, the main method's differed from the measured ones by a median 59%, with one sign wrong, and 5 of 14 elements' signs were wrong too. For equal times the compounds' differed by 57%, with no sign wrong. With the phonons' own scattering they differed by 39%, with no sign wrong, in the 14 that gave a value. Most of the measurements are of films or were read off figures, and three doubtful ones were left out. Other studies of three of our worst misses, which we looked for only afterwards, differ from those used by up to tenfold and lie nearer to ours, so these figures may overstate our errors up to twofold."], "members": [{"member": "MgCuSn (F-43m)", "r²SCAN": 1.72, "PBEsol": 1.8, "LAK": 1.66, "HSE06": 1.69, "r²SCAN with spin–orbit coupling": 1.73}, {"member": "MgCuSb (F-43m)", "note": "In r²SCAN its bands' parts of the mean Hall coefficient for equal paths nearly cancel, so unequal scattering could change even its sign.", "r²SCAN": 12.4, "PBEsol": 5.18, "LAK": 9.47, "HSE06": 6.7, "r²SCAN with spin–orbit coupling": -8.08}, {"member": "MgCuBi (F-43m)", "note": "In r²SCAN its bands' parts of the mean Hall coefficient for equal paths nearly cancel, so unequal scattering could change even its sign.", "r²SCAN": 1.85, "PBEsol": 1.3, "LAK": 1.15, "HSE06": -0.163, "r²SCAN with spin–orbit coupling": -9.56}], "agreement": {"margin": 0.05, "all methods": {"on_each_member's_sign": {"agree": 1, "disagree": 2}, "on_each_pair's_order": {"agree": 1, "disagree": 2}}, "PBEsol against r²SCAN": {"on_each_member's_sign": {"agree": 3, "disagree": 0}, "on_each_pair's_order": {"agree": 2, "disagree": 1}, "mean_difference": -2.56, "mean_absolute_difference_as_percent_of_the_mean_size": 49.2, "mean_absolute_difference_in_changes_between_members_as_percent_of_their_mean_size": 68.4}, "LAK against r²SCAN": {"on_each_member's_sign": {"agree": 3, "disagree": 0}, "on_each_pair's_order": {"agree": 2, "disagree": 1}, "mean_difference": -1.23, "mean_absolute_difference_as_percent_of_the_mean_size": 23.1, "mean_absolute_difference_in_changes_between_members_as_percent_of_their_mean_size": 26.9}, "HSE06 against r²SCAN": {"on_each_member's_sign": {"agree": 2, "disagree": 1}, "on_each_pair's_order": {"agree": 2, "disagree": 1}, "mean_difference": -2.58, "mean_absolute_difference_as_percent_of_the_mean_size": 48.5, "mean_absolute_difference_in_changes_between_members_as_percent_of_their_mean_size": 53.1}, "r²SCAN with spin–orbit coupling against r²SCAN": {"on_each_member's_sign": {"agree": 1, "disagree": 2}, "on_each_pair's_order": {"agree": 1, "disagree": 2}, "mean_difference": -10.6, "mean_absolute_difference_as_percent_of_the_mean_size": 199.7, "mean_absolute_difference_in_changes_between_members_as_percent_of_their_mean_size": 191.9}}}, {"quantity": "the mean weak-field Hall coefficient at 295 K, for the phonons' own scattering, in 1e-10 m³/C", "methods_and_checks": ["Plane-wave PAW DFT, on perfect crystals at zero pressure, some of which may really be disordered, or stable only at another pressure or temperature. The main method is r²SCAN. The linearised Boltzmann equation was solved at 295 K, at each functional's own 0 K lattice and without spin–orbit coupling, with harmonic phonons and their couplings from density-functional perturbation theory. It leaves out thermal expansion, anharmonicity, defects and all other scattering. The mean is a third of the Hall tensor's trace, and is negative for electrons. Our Hall coefficients missed their lab check, which was fixed beforehand for equal paths. In 15 nonmagnetic compounds at room temperature, two of them silicides and none an aluminide, the main method's differed from the measured ones by a median 59%, with one sign wrong, and 5 of 14 elements' signs were wrong too. For equal times the compounds' differed by 57%, with no sign wrong. With the phonons' own scattering they differed by 39%, with no sign wrong, in the 14 that gave a value. Most of the measurements are of films or were read off figures, and three doubtful ones were left out. Other studies of three of our worst misses, which we looked for only afterwards, differ from those used by up to tenfold and lie nearer to ours, so these figures may overstate our errors up to twofold."], "members": [{"member": "MgCuSn (F-43m)", "r²SCAN": 2.02, "PBEsol": 2.09, "RPBE": 2.49}, {"member": "MgCuSb (F-43m)", "r²SCAN": 19.1, "PBEsol": 10.1, "RPBE": 5.05}, {"member": "MgCuBi (F-43m)", "note": "In RPBE the program puts the Hall tensor's numerical error at over 5%.", "r²SCAN": 1.34, "PBEsol": 0.892, "RPBE": 0.128}], "agreement": {"margin": 0.05, "all methods": {"on_each_member's_sign": {"agree": 3, "disagree": 0}, "on_each_pair's_order": {"agree": 3, "disagree": 0}}, "PBEsol against r²SCAN": {"on_each_member's_sign": {"agree": 3, "disagree": 0}, "on_each_pair's_order": {"agree": 3, "disagree": 0}, "mean_difference": -3.13, "mean_absolute_difference_as_percent_of_the_mean_size": 42.4, "mean_absolute_difference_in_changes_between_members_as_percent_of_their_mean_size": 51.1}, "RPBE against r²SCAN": {"on_each_member's_sign": {"agree": 3, "disagree": 0}, "on_each_pair's_order": {"agree": 3, "disagree": 0}, "mean_difference": -4.93, "mean_absolute_difference_as_percent_of_the_mean_size": 70.0, "mean_absolute_difference_in_changes_between_members_as_percent_of_their_mean_size": 81.8}}}, {"quantity": "the transverse magnetoresistance at 295 K, in 10 T and for a path of 10 nm, in %", "methods_and_checks": ["Plane-wave PAW DFT, on perfect crystals at zero pressure, some of which may really be disordered, or stable only at another pressure or temperature. The main method is r²SCAN. Every method takes the main one's 0 K lattice. The transport is semiclassical, and the scattering isn't calculated: all states are assumed to have equal paths. It's a mean over three axes at right angles, and has no lab check."], "members": [{"member": "MgCuSn (F-43m)", "r²SCAN": 0.81, "PBEsol": 0.88, "LAK": 0.77, "HSE06": 0.8, "r²SCAN with spin–orbit coupling": 0.62}, {"member": "MgCuSb (F-43m)", "r²SCAN": 2.6, "PBEsol": 2.0, "LAK": 2.2, "HSE06": 2.8, "r²SCAN with spin–orbit coupling": 1.7}, {"member": "MgCuBi (F-43m)", "r²SCAN": 1.9, "PBEsol": 1.8, "LAK": 1.8, "HSE06": 1.8, "r²SCAN with spin–orbit coupling": 1.1}], "agreement": {"margin": 0.01, "all methods": {"on_each_member's_sign": {"agree": 3, "disagree": 0}, "on_each_pair's_order": {"agree": 3, "disagree": 0}}, "PBEsol against r²SCAN": {"on_each_member's_sign": {"agree": 3, "disagree": 0}, "on_each_pair's_order": {"agree": 3, "disagree": 0}, "mean_difference": -0.21, "mean_absolute_difference_as_percent_of_the_mean_size": 14.5, "mean_absolute_difference_in_changes_between_members_as_percent_of_their_mean_size": 37.4}, "LAK against r²SCAN": {"on_each_member's_sign": {"agree": 3, "disagree": 0}, "on_each_pair's_order": {"agree": 3, "disagree": 0}, "mean_difference": -0.18, "mean_absolute_difference_as_percent_of_the_mean_size": 10.2, "mean_absolute_difference_in_changes_between_members_as_percent_of_their_mean_size": 20.1}, "HSE06 against r²SCAN": {"on_each_member's_sign": {"agree": 3, "disagree": 0}, "on_each_pair's_order": {"agree": 3, "disagree": 0}, "mean_difference": 0.03, "mean_absolute_difference_as_percent_of_the_mean_size": 5.8, "mean_absolute_difference_in_changes_between_members_as_percent_of_their_mean_size": 16.8}, "r²SCAN with spin–orbit coupling against r²SCAN": {"on_each_member's_sign": {"agree": 3, "disagree": 0}, "on_each_pair's_order": {"agree": 3, "disagree": 0}, "mean_difference": -0.63, "mean_absolute_difference_as_percent_of_the_mean_size": 35.6, "mean_absolute_difference_in_changes_between_members_as_percent_of_their_mean_size": 39.7}}}]}